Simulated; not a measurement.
{"formula": "CaCrCoP2", "space_group": "I-4m2", "property": "magnetic moments under pressure", "method": {"name": "r²SCAN, from cells of slightly less and more volume with the shape and atoms relaxed, at 0 K", "program": "dft", "known_error": "In our tests of r²SCAN on three strongly magnetic metals, the net moment's fall with pressure was within 12% of the measured one in two of them, but three times too small in YFe₂, and in 29 crystals whose d ln m/d ln V was 1 or more, another meta-GGA found no magnetic order in half, and typically differed by a factor of two in the rest."}, "notes": ["The remaining notes are on the crystal's structure and ground state.", "r²SCAN puts the magnetic metals Cr, Fe and Co too low in energy beside many of their compounds, so one that has been made can seem unstable, most of all where that element is among its competing phases.", "r²SCAN can give a metal moments that are too large, or that the real one lacks, and can choose the wrong order."], "values": {"log_moment_slope_with_log_volume": 1.2, "hydrostatic_bulk_modulus_GPa": 55.0}, "structure": {"cell": {"a": 3.849, "c": 10.734}, "sites": [["Ca", "2a", 0, 0, 0], ["Cr", "2c", 0, 0.5, 0.25], ["Co", "2d", 0, 0.5, 0.75], ["P", "4e", 0, 0, 0.3614]], "relaxed_in": "r²SCAN", "starting_structure": "a calculated one from the Alexandria database"}, "ground_state": {"method": "r²SCAN", "program": "dft", "energy_above_hull_meV_per_atom": 39, "magnetic_order": "antiferromagnetic"}, "notes_on_the_results": {"notes": ["With 2% less and more volume (steps of 0.02 in ln V), and the shape and atoms relaxed, in the same magnetic order, the pressure changes by +1.10 and −1.10 GPa, which is a bulk modulus of 55.0 GPa. Each 1% of volume changes a by 0.09% and c by 0.82%.", "The integral of the spin density's size, which is 0.76 μB per atom, changes by −2.43% when squeezed and by +2.37% when stretched, so d ln m/d ln V is 1.20."]}, "run_times": {"this_property": ["r²SCAN relaxation in a fixed cell, 5 runs (10 atoms, 588 k-points, spin-polarised): from 12 s (1 step) to 31 s (3 steps) on 16 vCPUs, summing to 1.8 min."]}}